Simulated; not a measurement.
{"formula": "Ag2GaAlO4", "space_group": "P-3m1", "property": "surface energy and band edges", "of": {"face": "(1 1 -2 0)", "termination": "Ag2GaAlO4, with Ag2GaAlO4 at 1.47 Å beneath it as cut"}, "method": {"name": "r²SCAN on a slab, with HSE06 for the band edges that are marked so", "program": "dft", "known_error": "In our tests on ten faces, ionisation energies were on average 0.4 eV off in HSE06 and 0.8 in r²SCAN, and up to 1.1 and 1.7 too low (MgO), and seven faces' affinities 0.3 and 0.4 eV off on average, and up to 0.9 and 1.2; the surface energy is untested."}, "notes": ["The cut breaks 12.8 Ag–Ag (2.93 Å), 6.4 Al–O (1.94 Å) and 6.4 Ga–O (1.98 Å) bonds per nm², for the two new faces together.", "The Ag–Ag pairs were taken for bonds by their distances alone. Here those atoms are at most weakly bonded to each other, so those pairs are better read as contacts.", "The slab is bare and stoichiometric. A learned potential (PET-OMat) chose its cut and starting positions, from which r²SCAN relaxed it, with its middle held. A reconstruction may have been missed.", "The remaining notes are on the crystal's structure and ground state.", "r²SCAN puts Cu's and Ag's filled d levels too high, so such a compound's gap is typically 0.8 to 1.5 eV too narrow, and can close."], "structure": {"cell": {"a": 2.931, "c": 12.349}, "sites": [["Ag", "2d", "1/3", "2/3", 0.253], ["Ga", "1a", 0, 0, 0], ["Al", "1b", 0, 0, 0.5], ["O", "2d", "1/3", "2/3", 0.0827], ["O", "2d", "1/3", "2/3", 0.4238]], "relaxed_in": "r²SCAN", "starting_structure": "a calculated one from the Open Quantum Materials Database", "slab": {"atoms": 88, "thickness_A": 16.1, "surface_cell": {"a": 5.08, "b": 12.35, "gamma": 90.0}}}, "values": {"surface_energy_J_per_m2": 1.21, "ionisation_energy_eV": 5.47, "electron_affinity_eV": 3.98, "ionisation_energy_hse06_eV": 6.02, "electron_affinity_hse06_eV": 3.6, "gap_at_face_eV": 1.49, "tensile_surface_stress_averaged_over_directions_N_per_m": 1.1, "outer_atoms_move_out_from_slab_middle_A": {"Ag": 0.07, "O": {"least": -0.07, "greatest": 0.16}, "Ga": -0.09, "Al": -0.37}}, "ground_state": {"method": "r²SCAN", "program": "dft", "energy_above_hull_meV_per_atom": 8, "magnetic_order": "none"}, "run_times": {"this_property": ["The learned potential PET-OMat, first guess at the structure, which DFT may not use (8 atoms): 17 s on 4 vCPUs (Intel Xeon).", "The learned potential PET-OMat, screening and relaxations of candidate slabs, 4 runs (at most 128 atoms): from 75 s (1 face) to 9.5 min (14 faces) on 16 vCPUs, summing to 14 min.", "r²SCAN relaxation in a fixed cell (40 atoms, 12 k-points, cell with vacuum, 4 steps): 4 s on one H100 GPU.", "r²SCAN relaxation in a fixed cell, 5 runs (cell with vacuum): from 25 s (56 atoms, 8 k-points, 5 steps) to 66 s (128 atoms, 6 k-points, 5 steps) on 16 vCPUs (AMD EPYC), summing to 3.4 min.", "r²SCAN single point, 8 runs: from 7 s (8 atoms, 140 k-points) to 48 s (40 atoms, 14 k-points, cell with vacuum) on 4 vCPUs, summing to 2.4 min.", "r²SCAN single point, 12 runs: from 16 s (80 atoms, 3 k-points, cell with vacuum) to 4.3 min (64 atoms, 95 k-points, cell with vacuum) on 16 vCPUs, summing to 14 min.", "r²SCAN single point with band energies, 3 runs (cell with vacuum): from 46 s (56 atoms, 14 k-points, bands at 27 k-points) to 2.9 min (128 atoms, 8 k-points, bands at 22 k-points) on 16 vCPUs (AMD EPYC), summing to 5.0 min.", "r²SCAN single point with band energies, 2 runs (8 atoms, bands at 1 k-point): 6 s (225 k-points) and 6 s (98 k-points) on 4 vCPUs (AMD EPYC).", "HSE06 single point with band energies (8 atoms, 225 k-points, bands at 3 k-points): 26 s on 16 vCPUs (Intel Xeon).", "HSE06 single point, 2 runs (cell with vacuum): 3.7 min (40 atoms, 5 k-points) and 4.5 min (56 atoms, 3 k-points) on 16 vCPUs (AMD EPYC).", "HSE06 single point (80 atoms, 3 k-points, cell with vacuum): 18 min on 32 vCPUs (AMD EPYC).", "Together these used 22 vCPU-hours and 4 s of an H100.", "These runs were for 5 cuts of its faces together."]}}